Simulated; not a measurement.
{"series": "Films of melt-quenched TiN between two crystals of Mo(110)", "what_changes": "the film's thickness", "about": "These values are gathered from the members' own records, and the series may have further members that aren't given here. A pair of members is compared in the methods that have both. The methods disagree on it if two put it in opposite orders, each by more than any stated margin, and it's otherwise too close to tell if one is within that margin. Signs are counted likewise. A percentage is null where the mean size is within the margin. Agreement between methods doesn't show that they're right.", "quantities": [{"quantity": "the specific resistance at 300 K, in fΩ m²", "methods_and_checks": ["Landauer transmission at zero bias between perfect leads, by plane-wave DFT, with every method on one structure. The value is 1/G − (1/G₁ + 1/G₂)/2, where G₁ and G₂ are the ballistic conductances of the two leads alone. Each quenched film is another random sample. In our first ten, a film's three samples spanned a median 19% in resistance, and 5% (but up to 42%) in rigid work. So a difference of that size between members may be chance, however well the methods agree on it. This method missed its lab check. On sharp joins of 27 pairs of elemental metals, the main method differed from the resistances measured in cold, mostly sputtered multilayers by a factor of 1.8 on average, with 16 too high, and several off by over threefold. A magnet counted by a quarter of the sum of its two spins' resistances. Without the 4 pairs that mix most in those samples the mean factor was 1.6. Where two pairs' measurements differ by over 75%, it ordered them rightly 83% of the time. Through a layer of h-BN it was many orders of magnitude under the one measurement, whose transferred sheet may not have been in clean contact. We found no usable measurement for a conducting liner, a residue or a compound's join."], "members": [{"member": "about 5 Å of melt-quenched TiN", "note": "The film is disordered, apart from any layering: in its most ordered slice of 16 heavy atoms, the strongest Bragg peak off the normal has 0.73 of a lattice's amplitude, against 0.64 for random places. Of its 19 N atoms, the lower lead bonds to 5 and the upper to 6. So its formula is only what was put in, and its own metal has less N to itself than in bulk TiN. Other samples, in r²SCAN: 2.38 (0.23 J/m² higher) and 2.5 (0.32 J/m² higher).", "r²SCAN": 2.26, "PBEsol": 2.1, "LAK": 2.39}, {"member": "about 10 Å of melt-quenched TiN", "note": "The film is disordered, apart from any layering: in its most ordered slice of 16 heavy atoms, the strongest Bragg peak off the normal has 0.84 of a lattice's amplitude, against 0.69 for random places. Of its 38 N atoms, the lower lead bonds to 7 and the upper to 6. So its formula is only what was put in, and its own metal has less N to itself than in bulk TiN. r²SCAN's resistance is with spin, and with moments of up to 0.3 μB at or near the film. Without spin the same structure has 4.06 fΩ m² (within 1%). PBEsol and LDA lost those moments, which may be an artefact of r²SCAN, so the value without spin is the one to compare across methods. In PBEsol and LDA: some or all of the moments that the run started with faded. The largest moment between the leads is 0.3 μB in r²SCAN, 0.0 μB in PBEsol and 0.0 μB in LDA. Other samples, in r²SCAN: 4.49 (0.14 J/m² higher, and with no moments) and 3.39 (0.28 J/m² higher, and with no moments).", "r²SCAN": 4.1, "PBEsol": 3.78, "LDA": 3.73}, {"member": "about 15 Å of melt-quenched TiN", "note": "The film is disordered, apart from any layering: in its most ordered slice of 16 heavy atoms, the strongest Bragg peak off the normal has 0.82 of a lattice's amplitude, against 0.73 for random places. Of its 57 N atoms, the lower lead bonds to 6 and the upper to 7. Other samples, in r²SCAN: 5.79 (0.38 J/m² higher) and 5.47 (0.59 J/m² higher).", "r²SCAN": 5.08, "PBEsol": 4.66, "LAK": 5.41}], "agreement": {"margin": 0.02, "all methods": {"on_each_member's_sign": {"agree": 3, "disagree": 0}, "on_each_pair's_order": {"agree": 3, "disagree": 0}}, "PBEsol against r²SCAN": {"on_each_member's_sign": {"agree": 3, "disagree": 0}, "on_each_pair's_order": {"agree": 3, "disagree": 0}, "mean_difference": -0.3, "mean_absolute_difference_as_percent_of_the_mean_size": 7.9, "mean_absolute_difference_in_changes_between_members_as_percent_of_their_mean_size": 9.2}, "LAK against r²SCAN": {"on_each_member's_sign": {"agree": 2, "disagree": 0}, "on_each_pair's_order": {"agree": 1, "disagree": 0}, "mean_difference": 0.23, "mean_absolute_difference_as_percent_of_the_mean_size": 6.3, "mean_absolute_difference_in_changes_between_members_as_percent_of_their_mean_size": 7.1}}}, {"quantity": "the least rigid work of separation that was found, in J/m²", "methods_and_checks": ["Plane-wave DFT, at 0 K, with the other methods as single points. Each quenched film is another random sample. In our first ten, a film's three samples spanned a median 19% in resistance, and 5% (but up to 42%) in rigid work. So a difference of that size between members may be chance, however well the methods agree on it. The stack is parted at the weakest rigid cut that was found, which may run through the film, along one of its faces or just inside a lead. The rigid work of separation leaves each half's atoms as they were. Works of adhesion missed our lab check, on 12 similar pairs, nearly all with Cu. Clean cells at 0 K differed from the measurements, most of which were made hot, by 99% of their size on average (10 too high)."], "members": [{"member": "about 5 Å of melt-quenched TiN", "note": "The film is disordered, apart from any layering: in its most ordered slice of 16 heavy atoms, the strongest Bragg peak off the normal has 0.73 of a lattice's amplitude, against 0.64 for random places. Of its 19 N atoms, the lower lead bonds to 5 and the upper to 6. So its formula is only what was put in, and its own metal has less N to itself than in bulk TiN. The cut leaves 19 Ti + 18 N of the film below it and 1 N above. Other samples, in r²SCAN: 4.98 and 4.82.", "r²SCAN": 5.12, "PBEsol": 5.41, "RPBE": 4.29}, {"member": "about 10 Å of melt-quenched TiN", "note": "The film is disordered, apart from any layering: in its most ordered slice of 16 heavy atoms, the strongest Bragg peak off the normal has 0.84 of a lattice's amplitude, against 0.69 for random places. Of its 38 N atoms, the lower lead bonds to 7 and the upper to 6. So its formula is only what was put in, and its own metal has less N to itself than in bulk TiN. The cut leaves 28 Ti + 27 N of the film below it and 11 N + 10 Ti above. Other samples, in r²SCAN: 4.63 and 4.55.", "r²SCAN": 4.89, "PBEsol": 5.06, "RPBE": 4.0}, {"member": "about 15 Å of melt-quenched TiN", "note": "The film is disordered, apart from any layering: in its most ordered slice of 16 heavy atoms, the strongest Bragg peak off the normal has 0.82 of a lattice's amplitude, against 0.73 for random places. Of its 57 N atoms, the lower lead bonds to 6 and the upper to 7. The cut leaves 1 N of the film below it and 57 Ti + 56 N above. Other samples, in r²SCAN: 4.36 and 4.77.", "r²SCAN": 4.5, "PBEsol": 4.75, "RPBE": 3.75}], "agreement": {"margin": 0.05, "all methods": {"on_each_member's_sign": {"agree": 3, "disagree": 0}, "on_each_pair's_order": {"agree": 3, "disagree": 0}}, "PBEsol against r²SCAN": {"on_each_member's_sign": {"agree": 3, "disagree": 0}, "on_each_pair's_order": {"agree": 3, "disagree": 0}, "mean_difference": 0.237, "mean_absolute_difference_as_percent_of_the_mean_size": 4.9, "mean_absolute_difference_in_changes_between_members_as_percent_of_their_mean_size": 19.4}, "RPBE against r²SCAN": {"on_each_member's_sign": {"agree": 3, "disagree": 0}, "on_each_pair's_order": {"agree": 3, "disagree": 0}, "mean_difference": -0.823, "mean_absolute_difference_as_percent_of_the_mean_size": 17.0, "mean_absolute_difference_in_changes_between_members_as_percent_of_their_mean_size": 22.6}}}]}